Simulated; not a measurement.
{"formula": "ScMn6Al6", "space_group": "Imm2", "property": "Bader charges", "method": {"name": "r²SCAN, with Bader's analysis of the density", "program": "our DFT code", "known_error": "In our tests on over 100 crystals, our DFT code's and VASP's mean charges of an element differed by 0.01 e in the median, and by about 0.3 e at most, in perchlorates, where our DFT code's match a calculation with all the electrons."}, "notes": ["Sites are numbered by element in the order of the structure's list, and are given only where an element's atoms differ by 0.05 e or more.", "A Bader charge is not an oxidation state: in a salt it's usually smaller, and in an alloy it also counts how the atoms share the space.", "Our own script averages the atoms' charges, and gives any maximum of the density on a bond between two like atoms of a non-metal or metalloid to those atoms.", "Electrons between the atoms, as in an electride, count as an atom's unless the density has a maximum there.", "The remaining notes are on the crystal's structure and ground state.", "r²SCAN can give a metal moments that are too large, or that the real one lacks, and can choose the wrong order.", "r²SCAN's large moments on Mn made several metals' volumes over 5% too large in our tests."], "values": {"mean_charges_e": {"Sc": 1.53, "Mn": -0.68, "Al": 0.42}, "charges_of_unlike_sites_e": {"Mn1": -0.6, "Mn2": -0.72, "Al1": 0.46, "Al2": 0.35, "Al3": 0.47}, "mean_basin_volumes_Å3": {"Sc": 11.9, "Mn": 16.7, "Al": 14.0}}, "structure": {"cell": {"a": 8.653, "b": 8.92, "c": 5.079}, "sites": [["Sc", "2a", 0, 0, 0], ["Mn", "4c", 0.2384, 0, 0.4875], ["Mn", "8e", 0.2491, 0.2548, 0.7582], ["Al", "4c", 0.3388, 0, 0.9716], ["Al", "4d", 0, 0.1824, 0.5105], ["Al", "4d", 0, 0.3477, 0.0245]], "relaxed_in": "r²SCAN", "starting_structure": "a calculated one from the Alexandria database"}, "ground_state": {"method": "r²SCAN", "program": "our DFT code", "energy_above_hull_meV_per_atom": 51, "magnetic_order": "antiferromagnetic"}, "notes_on_the_results": {"notes": ["The remaining notes are on the crystal's structure and ground state.", "The crystal's relaxation began in space group Immm with 13 atoms in the primitive cell, and didn't keep that symmetry."]}, "run_times": {"this_property": ["Our DFT code, r²SCAN single point with Bader charges (26 atoms, 224 k-points, spin-polarised): 1.9 min on 16 vCPUs (AMD EPYC)."]}}